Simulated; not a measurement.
{"material": "amorphous Ti₇₁Nb₂₉ oxide", "nominal_atomic_percent": {"Nb": 9.22, "O": 68.2, "Ti": 22.58}, "how_its_cells_were_made": "The learned potential PET-MAD-S 1.6 cooled 6 melts of about 101 atoms (starting temperature 3400 to 3700 K) at 74 to 81 K/ps, with its pressure corrected to DFT's, to 45% of their starting temperature, and then to 300 K in a few ps. VASP, in r²SCAN+rVV10 without spin, then relaxed each glass's atoms and volume at 0 K. Springs kept the hot anions from pairing. So fast a quench leaves more disorder than a real glass has, and the composition may really crystallise or unmix.", "cell": "Number 6 of 6. One cell's values scatter about the glass's.", "atoms_in_the_cell": {"Nb": 10, "O": 69, "Ti": 22}, "structure": {"method": "A learned potential's quench, last relaxed in r²SCAN+rVV10 by our DFT code.", "cubic_cell_side_angstrom": 10.756, "positions_angstrom": {"Nb": [[9.23, 7.03, 5.41], [10.69, 7.28, 9.69], [4.46, 9.78, 4.69], [10.56, 3.16, 5.2], [8.16, 10.72, 4.76], [2.42, 1.42, 3.95], [5.84, 8.28, 1.68], [4.4, 3.61, 0.72], [9.59, 5.34, 2.48], [9.6, 1.96, 2.44]], "O": [[1.2, 2.45, 10.29], [3.42, 2.99, 4.35], [1.63, 4.38, 8.03], [9.05, 6.82, 10.26], [7.71, 8.34, 1.98], [3.31, 5.68, 3.95], [10.14, 3.67, 1.29], [8.97, 8.85, 4.6], [0.43, 7.13, 5.34], [8.01, 7.09, 6.77], [5.38, 1.83, 8.68], [3.05, 8.22, 5.2], [10.02, 7.15, 2.38], [2.91, 0.53, 7.94], [3.84, 1.45, 0.11], [1.43, 8.04, 0.03], [10.36, 9.08, 9.14], [5.79, 6.47, 2.33], [7.76, 2.62, 8.18], [0.14, 0.77, 8.29], [5.39, 7.25, 8.12], [3.21, 8.48, 8.33], [0.66, 9.59, 6.4], [7.47, 5.37, 8.76], [4.82, 9.51, 6.46], [5.43, 6.71, 5.69], [0.88, 2.57, 3.47], [4.06, 8.12, 0.7], [10.28, 9.41, 0.97], [4.97, 4.59, 7.69], [4.43, 0.8, 3.88], [9.65, 1.4, 4.45], [5.94, 10.24, 1.65], [9.4, 3.74, 3.72], [5.88, 4.54, 0.16], [8.5, 6.05, 4.09], [2.72, 2.8, 1.95], [0.47, 9.39, 3.35], [3.39, 5.08, 1.48], [2.28, 0.21, 2.36], [8.9, 0.59, 9.73], [1.27, 4.4, 5.17], [8.17, 5.31, 1.33], [4.88, 8.42, 3.44], [9.76, 4.13, 9.19], [2.88, 6.21, 6.95], [5.43, 2.47, 2.06], [7.05, 1.62, 3.89], [7.21, 4.42, 6.51], [3.44, 6.36, 9.8], [2.53, 10.54, 5.01], [5.57, 2.2, 5.98], [5.71, 4.38, 4.11], [1.64, 10.52, 10.7], [5.08, 9.84, 9.59], [9.87, 5.01, 6.25], [6.49, 10.04, 4.7], [6.29, 7.42, 10.6], [0.01, 1.12, 1.36], [0.97, 5.67, 10.66], [8.06, 2.02, 1.35], [8.4, 0.19, 6.65], [2.21, 7.84, 2.31], [0.85, 5.21, 2.63], [1.29, 1.77, 5.72], [9.77, 2.65, 6.86], [0.21, 6.65, 7.99], [3.55, 3.69, 9.81], [8.6, 10.74, 2.75]], "Ti": [[2.08, 1.42, 0.76], [10.52, 10.57, 10.1], [0.26, 3.97, 10.45], [5.37, 2.64, 4.2], [6.01, 3.03, 7.46], [9.34, 8.9, 2.48], [8.75, 4.22, 7.68], [2.54, 6.76, 0.82], [4.54, 8.09, 9.6], [1.41, 0.41, 7.0], [3.98, 7.82, 6.86], [1.4, 9.33, 1.63], [2.28, 4.36, 3.2], [1.17, 5.57, 6.72], [9.01, 1.21, 8.02], [3.33, 5.01, 8.56], [7.29, 5.88, 10.53], [6.43, 6.03, 7.1], [5.04, 6.09, 3.94], [4.23, 0.62, 9.23], [6.69, 1.09, 2.13], [1.29, 8.78, 4.93]]}}, "density": {"method": "The volume that VASP's r²SCAN+rVV10 gave after the learned potential's quench.", "known_error": "It was 4% from the measured density (root mean square) in 45 oxide glasses and dense films.", "g_per_cm3": 4.12}, "thermal_conductivity": {"method": "Calculated by the harmonic theory of Allen and Feldman, in r²SCAN+rVV10 without spin, by our plane-wave PAW DFT code. That relaxed the cell's atoms again at its volume, to 0.003 eV/Å, and found its force constants by perturbation theory, at 500 eV and Γ. They were interpolated to 4×4×4 wavevectors, with the long-ranged forces of the Born charges. A mode's diffusivity sums its couplings to the others by the heat flux, and we gave that sum's delta function a Gaussian's standard deviation of 1.2 meV, which is four spacings of the lower half of the modes. The modes have Bose–Einstein statistics, and the structure is frozen at every temperature. Anharmonicity, the long free paths of sound waves, any electrons' heat and a film's interfaces are left out.", "known_error": "It usually reads low, and it failed its check on films. For about 55 bulk oxide glasses at room temperature, it gave a median 0.8 of the measured value, and 0.65 to 1.1 for eight in ten. About a quarter of those were measured as diffusivities, which we multiplied by our own heat capacities. For 19 oxide and nitride films the median was 0.8 too, but that range was 0.5 to 1.6, and it predicted the changes between one laboratory's films no better than assuming none. In–Zn and In–Ga–Zn oxides read 0.45 to 0.75, and no oxide of Hf or Zr could be checked. Other temperatures are nearly unchecked, and the cold values can be much lower still, as Si₃N₄'s was at 100 K.", "at_300_k_w_per_m_k": 0.998, "along_x_y_and_z_at_300_k_w_per_m_k": [0.979, 1.05, 0.964], "by_temperature_w_per_m_k": {"100 K": 0.467, "150 K": 0.669, "200 K": 0.816, "250 K": 0.921, "300 K": 0.998, "400 K": 1.1, "500 K": 1.15, "600 K": 1.19}}, "dielectric_response": {"method": "Perturbation theory in r²SCAN+rVV10 by our DFT code, on a shifted 2×2×2 mesh, with the ions' part from the harmonic modes at Γ. One soft mode can dominate that part in a cell.", "known_error": "These weren't themselves checked against measurements. In 356 oxide cells both constants were a median 2% above those of a method in VASP, whose static constant erred by about 25% against measured oxides. That one was 1.6 to 1.8 times too high for five of nine films with much La or Zr, and only 0.4 to 0.6 of the four highest measured constants, those of Nb₂O₅, SrTa₂O₆, LaLuO₃ and a bismuth borate.", "electronic_dielectric_constant": 5.25, "static_dielectric_constant": 26.3, "mean_born_charges_e": {"Nb": 6.32, "O": -2.62, "Ti": 5.35}}, "run_times": ["r²SCAN+rVV10 relaxation, perturbation theory with a field and Allen–Feldman sums in our DFT code (101 atoms): 560 s on 16 vCPUs (AMD EPYC)."]}